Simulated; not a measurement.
{"formula": "ZrRhSb", "space_group": "F-43m", "property": "point defect", "of": {"defect": "As on Sb's site"}, "method": {"name": "r²SCAN supercell at one k-point, searched from several starting structures in PBEsol, corrected for its size, and set against HSE06's band edges", "program": "VASP 6.6.1, with our DFT code for the band edges and the permittivity, and pydefect 0.10.1 for the correction"}, "notes": ["An electron that might trap itself beside it wasn't sought. Only the nearest neighbours are listed, so longer bonds may be left out.", "The remaining notes are on the crystal's structure and ground state.", "The gap in r²SCAN is typically 20 to 30% too narrow, by our tests."], "values": {"host_band_gap_eV": 1.54, "stable_charges": [0], "transition_levels": [], "formation_energy_with_fermi_level_at_valence_band_top_eV": {"0": 0.22}, "formation_energy_with_fermi_level_in_mid_gap_eV": 0.22, "growth_for_these_energies": {"favours_the_defect": "most", "chemical_potentials_from_elements_at_0_K_eV": {"As": -0.47, "Sb": -0.39}, "in_equilibrium_with": ["solid ZrRhAs (structure by analogy)"]}}, "structure": {"cell": {"a": 6.296}, "sites": [["Zr", "4a", 0, 0, 0], ["Rh", "4c", 0.25, 0.25, 0.25], ["Sb", "4b", 0.5, 0.5, 0.5]], "relaxed_in": "r²SCAN", "starting_structure": "a calculated one from the Materials Project"}, "ground_state": {"method": "r²SCAN", "program": "our DFT code", "energy_above_hull_meV_per_atom": 0, "magnetic_order": "none"}, "notes_on_the_results": {"notes": ["Charges from +2 to −2 were calculated, in a supercell of 48 atoms whose images lie 10.9 Å apart. There, at one mean-value k-point, away from Γ, VASP relaxed 15 defect structures with PBEsol, and then, with r²SCAN, the best at each charge that the defect held. A relaxation stops, often at its first step in the second functional, once it is predicted to gain under 4 meV more in the first or 8 meV in the second, and that gain is counted. One that runs out of steps may have up to 50 meV left. The size correction (after Kumagai and Oba) uses a static permittivity of 22.", "Aligned by the mean electrostatic potential, HSE06's valence-band top lies 0.20 eV below r²SCAN's, and its conduction-band bottom 0.01 eV above r²SCAN's, whose gap is 1.32 eV with the supercell's settings. These values leave out spin–orbit coupling, which narrows the ground state's gap by 0.05 eV. Unless it is said below, a deep level stays put while those edges move, so its depth changes by that edge's shift.", "The defect is neutral at every Fermi level, with no level in the gap.", "At a charge of 0, it has 4 Rh at 2.68 Å and 6 Zr at 3.11 Å, where Sb had 4 Rh at 2.73 Å and 6 Zr at 3.15 Å."], "on_the_method": {"known_error": "This sort of defect wasn't checked systematically, but donors' levels deeper than 0.1 eV were 0.4 eV from measured ones on average, and anion vacancies' 0.6 eV; formation energies were 0.5 eV off for Schottky and Frenkel pairs, nearly all in halides, and a like calculation of neutral oxygen vacancies was 0.8 eV off."}}, "run_times": {"this_property": ["Our DFT code, r²SCAN single point (3 atoms, 5×5×5 k-mesh): 5 s on 4 vCPUs (Intel Xeon).", "Our DFT code, HSE06 single point with band energies (3 atoms, 6×6×6 k-mesh, bands at 3 k-points): 20 s on 16 vCPUs (Intel Xeon).", "Our DFT code, r²SCAN single point with band energies (3 atoms, 7×7×7 k-mesh, bands at 4 k-points): 7 s on 4 vCPUs (Intel Xeon).", "Our DFT code, r²SCAN DFPT Γ-point phonons, permittivity and Born charges with their ground state (3 atoms, 6×6×6 k-mesh, further k-points of its own for the field's response): 19 s on 4 vCPUs (AMD EPYC).", "pydefect, finite-size charge corrections, 12 runs: 2 to 3 s each on 4 vCPUs (AMD EPYC), summing to 28 s.", "Its runs, timed or not, include those on the perfect crystal, and any on an element, but not those behind its hull of competing phases."]}}